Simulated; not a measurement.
{"title": "H₂S breaking the Si–O back bond of (*O)₃SiF, on amorphous SiO₂ with 4.1 OH per nm², at site 1", "sort": "cleavage of a back bond", "process": "chemical etching, by neutral molecules or atoms in a vacuum, with no ions, light or solvent", "equation": "(*O)₃SiF + H₂S(g) → (*O)₂SiF(SH) + *OH", "notation": "A star marks an atom that is bound to the rest of the solid, a dot a dangling bond, and (g) one molecule or atom in the gas.", "surface": "amorphous SiO₂ with 4.1 OH per nm². On the reacting Si atom, F took the place of OH. The values are those of this slab's site 1 alone, and a glass's other sites can differ widely, even with the same formula.", "molecules": ["H₂S, hydrogen sulfide"], "series": [{"series": "A molecule breaks one of a surface atom's bonds (the proton's relay: none; the surface: amorphous SiO₂ with 4.1 OH per nm²; the site: 1; the bond: to *O (a back bond); the atom's end groups: F; the atom's bonds to the solid: 3)", "what_changes": "the etchant", "here": "H₂S"}, {"series": "A molecule breaks one of a surface atom's bonds (the etchant: H₂S; the proton's relay: none; the atom's end groups: F; the atom's bonds to the solid: 3; the kind of bond: one to the solid)", "what_changes": "the surface and its site", "here": "amorphous SiO₂ with 4.1 OH per nm²; site 1; (*O)₃SiF; bond to *O (a back bond)"}, {"series": "A molecule breaks one of a surface atom's bonds (the etchant: H₂S; the proton's relay: none; the surface: amorphous SiO₂ with 4.1 OH per nm²; the site: 1; the atom's end groups at first: F; the kind of bond: one to the solid; the earlier steps' gas: HF)", "what_changes": "the number of earlier steps on that atom", "here": "0, (*O)₃SiF, bond to *O (a back bond)"}], "method": {"slab": "The slab was cut from a glass that the learned potential PET-MAD-S 1.6 quenched from the melt, and that r²SCAN+rVV10 relaxed to zero stress. Its lower part is held, and the cut bonds there are capped with H or OH. That potential chose which silanols to condense, and annealed the top, and r²SCAN+rVV10 then chose among several forms. For this record DFT relaxed all but the 34 held atoms of the slab's 100 (Si₂₉H₁₁O₅₉F), in a periodic cell of 12.05 by 12.04 Å at 91° (1.45 nm²) that is 25 Å high. The cell's sides and the held atoms' places were set beforehand, with our DFT code, another plane-wave PAW code.", "dft": "Plane-wave PAW DFT in VASP 6.6.1, with a cutoff of 500 eV, the Γ point alone, Gaussian smearing of 0.01 eV and a dipole correction. Each gas is one molecule in a box, at the same cutoff. The PAW datasets are VASP's F_GW_new, H_GW, O_GW_new, S_h and Si, whose projectors are applied in real space on slabs. Structures were converged on r²SCAN+rVV10's own forces, to 0.03 eV/Å unless a doubt says otherwise, by our optimiser, in which a learned potential only chooses the next point. A few later relaxations took BFGS steps instead. Each energy is then a single point from a fresh start, with its total moment held at a whole number. Where a closed shell on a slab had orbitals that polarise easily, or a narrow gap, a start with opposed moments was tried too, and a triplet if that won, if the gap was narrow or, in r²SCAN+rVV10, if one atom had filled and empty levels close together. A molecule with a small gap was tried at other total moments. Other methods began from r²SCAN+rVV10's moments, and on a slab kept an open shell's total. The lowest state is given, and that search can miss a lower one. The values in HSE06-D3(BJ), rev-vdW-DF2 and RPBE are such single points on r²SCAN+rVV10's structures, and not those methods' own minima or saddles. RPBE has no dispersion term, so can put a state that dispersion binds, as it does a large adsorbed molecule, far too high. Short launches in RPBE start each run, seed its spins, and print the charges of r²SCAN+rVV10's orbitals, which they then hold still. Their energies and forces, of which VASP can warn, aren't used. HSE06's exact exchange is on VASP's coarser grid (PRECFOCK = Fast), which by an estimate puts about 1% of such cases off by 0.02 to 0.05 eV, or over 10% of a small value.", "search": "Paths were searched with the potential PET-MAD (PET-MAD-S 1.6, learned from r²SCAN without spin), with D3(BJ) added. From 3 choices of reacting atoms it relaxed 179 poses with the bonds half made, tried to climb from 26 of them to saddles, and drove the bonds from 16 other starts, and found 31 paths, repeats included. 5 of the lowest paths were then tried in DFT. The record gives one that runs downhill from the gas if there is one, and otherwise the lowest, preferring those without side reactions. Each saddle has a negative curvature in DFT, and was followed down on both sides. A lower path, or another reaction altogether, may exist. Any barrier between the gas and the path's start wasn't searched for in DFT. Beside those counts, a second search from 39 new starts, with another learned potential, offered DFT two further paths. The path that is given came from it. The lowest product was also sought by a second search, from new starts.", "clusters": "A value “on a cluster” is the slab's in HSE06-D3(BJ), plus the named method's less HSE06-D3(BJ)'s on H7FO3SSi2, which is cut from each structure around the reacting atoms, with H on its 5 cut bonds. A gas is its own cluster. Those runs are PySCF's, all-electron and scalar-relativistic (X2C), with density fitting and no counterpoise correction. The functionals are in x2c-TZVPPall with added diffuse functions, and the VV10 and rVV10 terms are evaluated on densities that were converged without them. CCSD(T) is on restricted Hartree–Fock orbitals in x2c-TZVPPall, with a frozen core, and without the empty natural orbitals that MP2 and HSE06 hardly fill. MP2 adds those orbitals and the step to x2c-QZVPPall with diffuse functions, without extrapolating. Whatever the cluster leaves out, such as most of a molecule's binding by dispersion, stays the hybrid's. As a test of the cut, the change from r²SCAN+rVV10 to HSE06-D3(BJ) in the barrier differs by 0.04 eV between cluster and slab, or 2% of that value. In six steps of deposition, ωB97M-V's values on a cluster lay a mean 0.07 eV (6%) from its values on the whole slab in our DFT code, mostly binding more, and 0.19 eV (25%) for one adsorption.", "zero_point_terms": "They are harmonic, from the vibrations of 9 atoms at and around the reacting bonds, with all the others held. DFT's are from central differences of 0.03 Å, which soften the turning of an X–H, so that a free H₂'s or HF's reads up to about 200i cm⁻¹. "}, "known_errors": ["Where 17 saddles from the same search were set against experiments, mostly for small molecules on silicon and metals, r²SCAN+rVV10's energy from the gas was off by 0.38 eV on average (70% of their mean size), and too low in 16. Against seven measured activation energies of eliminations from silanes, halodisilanes and germanes in the gas, r²SCAN+rVV10 with zero-point terms was off by 0.18 eV on average (8%), and missed our mark on the changes between like reactions (0.28 eV off, or about 100% of their mean size). On those molecules ωB97M-V (7%) and CCSD(T) (5%) met our marks. The highest step of one atom's removal didn't predict the measured activation energies of eight whole etches of Si and SiO₂, and missed our mark. Three of those, all by halogens or their atoms, had a stage for which no path to a stable product was found, and the other five were off by 0.8 eV on average (about 80%). These checks, and any counts of repeated searches, are from calculations in our DFT code, another code. The quickest 26 of 28 steps that were searched afresh in both codes had the same sort of outcome, though in one a search found only a part of the path. Their r²SCAN+rVV10 barriers and other energies differed by a mean 0.018 eV (under 2%), and by at most 0.05 eV but for two reaction energies (0.13 and 0.28 eV), whose searches probably found different products. The other 2 weren't compared.", "In a random 44 steps with a whole barrier, a harder search from another seed moved that by a mean 0.04 eV (3%), and lowered no highest saddle by over 0.05 eV, but in two it found only a barrier 0.3 or 0.5 eV (5 or 48%) higher. Of eight with a partial or stray path, it lowered one by 1.05 eV (75% of those barriers' mean). Of 11 with no barrier, it gave a saddle in one. ", "Energies are electronic ones, extrapolated to no smearing, with no zero-point, thermal or entropy terms and no spin–orbit coupling. They hold for this slab and coverage, and the slab's size wasn't varied for this case."], "doubts": ["This is one patch of 1.5 nm² of one glass, whose sites differ from each other and from other patches'. It has strained small rings, and hollows about 5 Å deep.", "Some of these results are doubtful; see the notes after them."], "reacting_bonds": {"mechanism_searched": "The reacting Si atom gains SH, and the O atom from which it parts gains H.", "site_and_mechanism": "directly", "bonds_to_form": ["Si74–S101", "O63–H102"], "bonds_to_break": ["S101–H102", "Si74–O63"]}, "outcome": "One saddle was found on the path.", "values": [{"quantity": "barrier", "definition": "The energy of the saddle less that of the adsorbed complex. The path itself starts 0.24 eV above the latter, and no barrier between those two was calculated.", "eV": {"r²SCAN+rVV10": 1.9, "CCSD(T) on a cluster": 2.24, "HSE06-D3(BJ)": 1.97, "rev-vdW-DF2": 1.79, "RPBE": 1.79, "ωB97M-V on a cluster": 2.11}, "agreement": "The slab's 3 methods with dispersion span 0.18 eV, or 9% of r²SCAN+rVV10's value.", "zero_point_term_to_add_eV": {"r²SCAN+rVV10": -0.06}}, {"quantity": "saddle's energy from the gas", "definition": "The energy of the saddle less that of the reactants apart. It's negative where the saddle lies below the gas's level.", "eV": {"r²SCAN+rVV10": 1.48, "CCSD(T) on a cluster": 1.8, "HSE06-D3(BJ)": 1.5, "rev-vdW-DF2": 1.38, "RPBE": 1.87, "ωB97M-V on a cluster": 1.66}, "agreement": "The slab's 3 methods with dispersion agree on the sign, and span 0.12 eV, or 8% of r²SCAN+rVV10's value. RPBE, without dispersion, has the same sign as r²SCAN+rVV10.", "zero_point_term_to_add_eV": {"r²SCAN+rVV10": 0.01}}, {"quantity": "reverse barrier", "definition": "The energy of the saddle less that of the path's end.", "eV": {"r²SCAN+rVV10": 1.85, "CCSD(T) on a cluster": 2.08, "HSE06-D3(BJ)": 1.95, "rev-vdW-DF2": 1.8, "RPBE": 2.29, "ωB97M-V on a cluster": 2.01}, "agreement": "The slab's 3 methods with dispersion span 0.15 eV, or 8% of r²SCAN+rVV10's value.", "zero_point_term_to_add_eV": {"r²SCAN+rVV10": -0.11}}, {"quantity": "largest rise", "definition": "Each method's own largest rise from one state to a later one, between the reactants and the products, among the states that it calculated. In r²SCAN+rVV10 it's from the adsorbed complex to the saddle.", "eV": {"r²SCAN+rVV10": 1.9, "CCSD(T) on a cluster": 2.24, "HSE06-D3(BJ)": 1.97, "rev-vdW-DF2": 1.79, "RPBE": 1.87, "ωB97M-V on a cluster": 2.11}, "agreement": "The slab's 3 methods with dispersion span 0.18 eV, or 9% of r²SCAN+rVV10's value.", "zero_point_term_to_add_eV": {"r²SCAN+rVV10": -0.06}}, {"quantity": "adsorption energy", "definition": "The energy of the adsorbed complex less that of the reactants apart. It's negative where the gas binds, before it reacts. Only places near the reacting sites were searched.", "eV": {"r²SCAN+rVV10": -0.43, "CCSD(T) on a cluster": -0.45, "HSE06-D3(BJ)": -0.47, "rev-vdW-DF2": -0.41, "RPBE": 0.09, "ωB97M-V on a cluster": -0.45}, "agreement": "The slab's 3 methods with dispersion agree on the sign, and span 0.06 eV, or 14% of r²SCAN+rVV10's value. RPBE, without dispersion, has the opposite sign to r²SCAN+rVV10.", "zero_point_term_to_add_eV": {"r²SCAN+rVV10": 0.06}}, {"quantity": "reaction energy", "definition": "The energy of the path's end less that of the reactants apart. It's negative where the step releases energy. The product is the minimum in which this path ends, and may not be the lowest.", "eV": {"r²SCAN+rVV10": -0.37, "CCSD(T) on a cluster": -0.28, "HSE06-D3(BJ)": -0.46, "rev-vdW-DF2": -0.42, "RPBE": -0.42, "ωB97M-V on a cluster": -0.35}, "agreement": "The slab's 3 methods with dispersion agree on the sign, and span 0.09 eV, or 24% of r²SCAN+rVV10's value. RPBE, without dispersion, has the same sign as r²SCAN+rVV10.", "zero_point_term_to_add_eV": {"r²SCAN+rVV10": 0.12}}, {"quantity": "reaction energy to the lowest product found", "definition": "The same equation's energy, to the lowest product found, which was built from another form of it by exchanging the places of unlike groups on one or two atoms, and relaxed by DFT. No path to that product was calculated. This case's series take this value. Its route or site: directly. In it O63 is bonded to H102 and Si48; Si74 is bonded to F100, O78, O77 and S101; S101 is bonded to H103 and Si74; H102 is bonded to O63.", "eV": {"r²SCAN+rVV10": -0.45, "HSE06-D3(BJ)": -0.51, "rev-vdW-DF2": -0.48, "RPBE": -0.48}, "agreement": "The slab's 3 methods with dispersion agree on the sign, and span 0.06 eV, or 13% of r²SCAN+rVV10's value. RPBE, without dispersion, has the same sign as r²SCAN+rVV10."}], "rate_constants": {"about": "log₁₀ of rates in s⁻¹ over one saddle at one site, by harmonic transition-state theory. Each takes its method's energies, and r²SCAN+rVV10's quantum vibrations of the atoms that the zero-point terms cover, with those under 50 cm⁻¹ raised to that. The spread is that of the methods with dispersion. It isn't the whole error, since tunnelling, other paths, anharmonic motion and the other atoms' entropy are left out. None is given where a barrier is too low for the theory, or from a molecule that the method binds by under 3kT. They haven't been checked against measurements, and aren't rates of growth or etching.", "tables": [{"of": "From the gas over the saddle. It's for a free site and an ideal gas at 1 Torr, and holds while adsorbed molecules mostly desorb again. None is given where they would mostly fill the site.", "rates": [{"celsius": 25, "log10_per_second": {"r²SCAN+rVV10": -23.2, "CCSD(T) on a cluster": -28.7, "HSE06-D3(BJ)": -23.6, "rev-vdW-DF2": -21.6, "RPBE": -29.9, "ωB97M-V on a cluster": -26.4}, "spread_in_decades": 7.1}, {"celsius": 250, "log10_per_second": {"r²SCAN+rVV10": -12.5, "CCSD(T) on a cluster": -15.6, "HSE06-D3(BJ)": -12.7, "rev-vdW-DF2": -11.5, "RPBE": -16.3, "ωB97M-V on a cluster": -14.3}, "spread_in_decades": 4.1}, {"celsius": 600, "log10_per_second": {"r²SCAN+rVV10": -6.6, "CCSD(T) on a cluster": -8.4, "HSE06-D3(BJ)": -6.7, "rev-vdW-DF2": -6.0, "RPBE": -8.9, "ωB97M-V on a cluster": -7.6}, "spread_in_decades": 2.4}]}, {"of": "From the adsorbed complex over the saddle. The molecule can desorb instead, so this doesn't rank gases by how readily they react.", "rates": [{"celsius": 25, "log10_per_second": {"r²SCAN+rVV10": -19.5, "CCSD(T) on a cluster": -25.3, "HSE06-D3(BJ)": -20.6, "rev-vdW-DF2": -17.6, "RPBE": null, "ωB97M-V on a cluster": -23.0}, "spread_in_decades": 7.7}, {"celsius": 250, "log10_per_second": {"r²SCAN+rVV10": -6.2, "CCSD(T) on a cluster": -9.5, "HSE06-D3(BJ)": -6.8, "rev-vdW-DF2": -5.1, "RPBE": null, "ωB97M-V on a cluster": -8.2}, "spread_in_decades": 4.4}, {"celsius": 600, "log10_per_second": {"r²SCAN+rVV10": 0.9, "CCSD(T) on a cluster": -1.1, "HSE06-D3(BJ)": 0.6, "rev-vdW-DF2": 1.6, "RPBE": null, "ωB97M-V on a cluster": -0.3}, "spread_in_decades": 2.7}]}, {"of": "Backwards from the path's end over the saddle.", "rates": [{"celsius": 25, "log10_per_second": {"r²SCAN+rVV10": -17.3, "CCSD(T) on a cluster": -21.3, "HSE06-D3(BJ)": -19.1, "rev-vdW-DF2": -16.5, "RPBE": -24.8, "ωB97M-V on a cluster": -20.0}, "spread_in_decades": 4.8}, {"celsius": 250, "log10_per_second": {"r²SCAN+rVV10": -4.7, "CCSD(T) on a cluster": -7.0, "HSE06-D3(BJ)": -5.8, "rev-vdW-DF2": -4.3, "RPBE": -9.0, "ωB97M-V on a cluster": -6.3}, "spread_in_decades": 2.7}, {"celsius": 600, "log10_per_second": {"r²SCAN+rVV10": 1.9, "CCSD(T) on a cluster": 0.6, "HSE06-D3(BJ)": 1.3, "rev-vdW-DF2": 2.2, "RPBE": -0.6, "ωB97M-V on a cluster": 1.0}, "spread_in_decades": 1.6}]}]}, "states": {"about": "All of these are r²SCAN+rVV10's, unless a key names another method. An atom's number is its place in the cell, and a bonded neighbour is any atom within about 1.3 times the sum of the covalent radii, which at a saddle can be a mere contact. Energies count from the surface before the step, with any arriving gas far away. An imaginary wavenumber is from DFT's curvature along a direction that the optimiser's model gave, so its size is roughly a lower limit. Stiff vibrations are the harmonic ones above 1300 cm⁻¹, of the atoms around the reacting bonds alone. A slab's gap and edges are those of the whole thin slab at its k-points, surface states and underside included, so they aren't the material's own. Where a molecule has no bound empty level, its LUMO is a state of its box. The dipole is the whole cell's, and is positive where its positive end is on top. Bader's charges are from VASP's smooth valence density, in basins that critic2 found, and in tests lay up to 0.23 e from those of our DFT code (about 6% of Si's, and 10% of H's). ", "in_order": [{"state": "the surface before the step", "is": "a minimum", "lengths_Å": {"Si74–O63": 1.63}, "bonded_neighbours_Å": {"O63": "Si74 1.63, Si48 1.63", "Si74": "F100 1.58, O77 1.60, O78 1.61, O63 1.63"}, "bader_charges_e": {"O63": -1.62, "Si74": 3.26}, "gap_eV": {"r²SCAN+rVV10": 6.22, "HSE06-D3(BJ)": 7.35}, "band_edges_from_the_vacuum_eV": {"r²SCAN+rVV10": {"highest_filled": -8.31, "lowest_empty": -2.09}, "HSE06-D3(BJ)": {"highest_filled": -9.27, "lowest_empty": -1.92}}, "dipole_e_Å": -0.65, "angles_deg": {"Si74–O63–Si48": 125}}, {"state": "the arriving gas", "is": "a molecule of H₂S", "lengths_Å": {"S101–H102": 1.34}, "stiff_vibrations_per_cm": [2692, 2705], "bonded_neighbours_Å": {"S101": "H102 1.34, H103 1.34", "H102": "S101 1.34"}, "bader_charges_e": {"S101": 0.12, "H102": -0.06}, "homo_lumo_gap_eV": {"r²SCAN+rVV10": 6.15, "HSE06-D3(BJ)": 6.45}}, {"state": "the adsorbed complex", "is": "a minimum off the path, the lowest that was found with the gas whole, which may lie at another site", "energy_eV": -0.43, "lengths_Å": {"S101–H102": 1.35, "S101–H95": 2.47, "H103–O38": 2.28}, "stiff_vibrations_per_cm": [2642, 2655], "bonded_neighbours_Å": {"O38": "Si34 1.64, Si45 1.65", "H95": "O94 0.97", "S101": "H103 1.34, H102 1.35", "H102": "S101 1.35", "H103": "S101 1.34"}, "bader_charges_e": {"O38": -1.63, "H95": 0.66, "S101": 0.05, "H102": -0.02, "H103": 0.01, "sum over the atoms from the gas": 0.04}, "gap_eV": {"r²SCAN+rVV10": 5.28, "HSE06-D3(BJ)": 6.07}, "dipole_e_Å": -0.62}, {"state": "the path's start", "is": "a minimum", "energy_eV": -0.19, "lengths_Å": {"Si74–S101": 4.06, "O63–H102": 3.54, "S101–H102": 1.34, "Si74–O63": 1.63}}, {"state": "the saddle", "is": "a saddle", "energy_eV": 1.48, "lengths_Å": {"Si74–S101": 2.36, "O63–H102": 1.14, "S101–H102": 1.72, "Si74–O63": 1.84}, "angles_deg": {"H102–S101–Si74": 62, "O63–Si74–S101": 76, "S101–H102–O63": 132, "Si74–O63–H102": 90}, "imaginary_wavenumber_per_cm": 630, "stiff_vibrations_per_cm": [1676, 2688], "bonded_neighbours_Å": {"O63": "H102 1.14, Si48 1.66, Si74 1.84", "Si74": "F100 1.61, O77 1.62, O78 1.68, O63 1.84, S101 2.36", "S101": "H103 1.34, H102 1.72, Si74 2.36", "H102": "O63 1.14, S101 1.72"}, "bader_charges_e": {"O63": -1.54, "Si74": 3.17, "S101": -0.5, "H102": 0.54, "sum over the atoms from the gas": 0.03}, "gap_eV": {"r²SCAN+rVV10": 5.09, "HSE06-D3(BJ)": 5.86}, "dipole_e_Å": -0.54}, {"state": "the path's end", "is": "a minimum", "energy_eV": -0.37, "lengths_Å": {"Si74–S101": 2.12, "O63–H102": 0.98, "S101–H102": 3.68, "Si74–O63": 4.39}, "stiff_vibrations_per_cm": [2667, 3489], "bonded_neighbours_Å": {"O63": "H102 0.98, Si48 1.60", "Si74": "F100 1.58, O78 1.60, O77 1.62, S101 2.12", "S101": "H103 1.34, Si74 2.12", "H102": "O63 0.98"}, "bader_charges_e": {"O63": -1.49, "Si74": 3.14, "S101": -0.61, "H102": 0.69, "sum over the atoms from the gas": 0.04}, "gap_eV": {"r²SCAN+rVV10": 5.81, "HSE06-D3(BJ)": 6.55}, "dipole_e_Å": -0.15}]}, "structures": {"about": "Positions in Å of the reacting groups and the atoms that hold them, with the vacuum along +z. The minima and saddles are r²SCAN+rVV10's. The slab is periodic in its plane, so two bonded atoms may be printed a cell apart.", "the path's start": "Si48 7.60 2.44 11.99; O63 7.06 2.81 13.47; Si74 7.34 1.92 14.82; O77 6.20 0.79 14.92; O78 8.75 1.11 14.88; F100 7.18 2.83 16.09; S101 4.04 4.28 14.84; H102 4.31 5.01 13.75; H103 5.21 4.58 15.41", "the saddle": "Si48 7.63 2.44 11.95; O63 7.03 2.73 13.47; Si74 7.29 1.89 15.09; O77 6.21 0.67 15.12; O78 8.59 1.00 14.53; F100 7.98 2.25 16.50; S101 5.53 3.41 15.52; H102 6.20 3.36 13.93; H103 6.26 4.47 15.92", "the path's end": "Si48 7.51 2.57 11.99; O63 6.70 3.24 13.18; Si74 8.08 0.42 16.25; O77 6.95 0.28 15.11; O78 9.56 0.30 15.66; F100 7.93 -0.74 17.31; S101 7.70 2.24 17.27; H102 7.22 3.66 13.90; H103 8.75 2.07 18.09"}, "notes_on_the_results": {"doubts": ["The search met a form of the surface 0.25 eV below the one that it began from, and energies count from the lower. A state that doesn't share that form may be too high by about as much."]}, "run_times": ["search for the lowest product with the learned potential PET-MAD and D3(BJ) (103 atoms): 600 s on 16 vCPUs (AMD EPYC).", "search for the step's paths with the learned potential PET-MAD and D3(BJ) (103 atoms): 3,854 s on 16 vCPUs (AMD EPYC).", "starts for a second search with the learned potential PET-MAD and D3(BJ) (103 atoms): 318 s on 8 vCPUs (AMD EPYC).", "searches for saddles and their ends with a learned potential, and not DFT (103 atoms): 129 s on one shared H100.", "single points on a second search's paths with the learned potential PET-MAD and D3(BJ) (103 atoms): 205 s on 4 vCPUs (Intel Xeon).", "first guesses at the step's saddles with the learned potential PET-MAD and D3(BJ) (103 atoms): 667 s on 16 vCPUs (AMD EPYC).", "relaxations with a learned potential, and not DFT (103 atoms): 65 s on one shared H100.", "checks of the proposed structures with the learned potential PET-MAD and D3(BJ) (103 atoms): 26 s on 8 vCPUs (AMD EPYC).", "single points of a molecule or a capped cluster in HSE06-D3(BJ), ωB97M-V, r²SCAN+rVV10, in a triple-zeta basis, in PySCF, 5 runs (3 to 14 atoms): 10 to 118 s each on 8 vCPUs (AMD EPYC, Intel Xeon).", "CCSD(T) of a molecule or a capped cluster in a triple-zeta basis, with MP2 in a quadruple-zeta one, in PySCF, 2 runs (3 to 11 atoms): 8 to 133 s each on 8 vCPUs (AMD EPYC, Intel Xeon).", "CCSD(T) of a molecule or a capped cluster in a triple-zeta basis, with MP2 in a quadruple-zeta one, in PySCF, 3 runs (14 atoms): 209 to 264 s each on 16 vCPUs (AMD EPYC)."]}